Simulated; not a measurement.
{"material": "amorphous In₅₈Si₂₅Mg₁₇ oxide", "family": "amorphous oxide semiconductors", "design": {"base": "In", "second": "Mg", "second_percent": 17, "third": "Si", "third_percent": 25, "fourth": null, "fourth_percent": 0}, "nominal_atomic_percent": {"In": 22.83, "Mg": 6.69, "O": 60.63, "Si": 9.84}, "method": "One cell of this glass, which learned potentials quenched from the melt and DFT then relaxed. One cell's values scatter about the glass's. Springs kept the hot anions from pairing. So fast a quench leaves more disorder than a real glass has, and the composition may really crystallise or unmix. VASP then calculated the cells in r²SCAN+rVV10 at one k-point, without spin. A cell counts as relaxed if no force is over 0.15 eV/Å. A learned potential proposes how the ions follow a strain or a field, and directions in which it slides are pinned. That can leave one cell's modulus a fifth too high. The moduli are Voigt's averages, an upper bound. Neighbours are counted within 1.32 times the cation's usual distance to its three nearest anions, and their means are over the cations. The mean bond length averages each kind of bond's median. The formation energy is from the elements' crystals and molecules, whose runs had their own cutoff and k-meshes, with no correction. The electrons' responses are plain r²SCAN's. The spectrum is of independent electrons on a finer mesh, with the empty bands raised by HSE06's shift. Tauc's line is fitted where α is 30,000 to 200,000 per cm, and no gap is given where it ends well below the cells' lowest transitions. The index is at 633 nm, from ε∞ in a finite field, with that spectrum's dispersion.", "check_against_measurements": {"summary": "Against measurements on dense films and bulk glasses of oxides and oxynitrides, this method's mean error, and its root-mean-square error in a change, were: density 1% low and 5% (45 cases); Young's modulus 18% low and 21% (29 cases); index 1% high and 3% (34 cases); dielectric constant κ 3% low and 37% (76 cases); Tauc gap 13% low and 23% (31 cases, and 1 with no value). Over amorphous materials of all sorts, they were 1% high and 2% for 50 bond lengths, and 1% high and 13% for 53 coordination numbers. No formation energy or thermal conductivity was compared.", "properties": {"density": {"bar": "met", "least_change_taken_as_resolved": "12%"}, "Young's modulus": {"bar": "missed, with an error in a change of 21% (23% among films), against a bar of 11% and 64% for predicting no change", "least_change_taken_as_resolved": "26%"}, "refractive index": {"bar": "missed, with an error in a change of 4.1% among films, against a bar of 3.5% and 19% for predicting no change", "least_change_taken_as_resolved": "7%"}, "dielectric constant κ": {"bar": "missed, with an error in a change of 37% (45% among films), against a bar of 15% and 90% for predicting no change", "least_change_taken_as_resolved": "57%"}, "mean bond length": {"bar": "missed, with an error in a change of 2.7% among films, against a bar of 2% and 22% for predicting no change", "least_change_taken_as_resolved": "4%"}, "mean coordination number": {"bar": "missed, with an error in a change of 13% (15% among films), against a bar of 10% and 69% for predicting no change", "least_change_taken_as_resolved": "17%"}}}, "atoms_in_the_cell": {"In": 24, "Mg": 7, "O": 63, "Si": 10}, "density_g_per_cm3": 5.248, "youngs_modulus_gpa": 112.161, "mean_coordination": 5.122, "mean_bond_length_angstrom": 2.05, "formation_energy_ev_per_atom": -2.283, "static_dielectric_constant": 10.013, "refractive_index": 1.872, "bulk_modulus_gpa": 102.775, "shear_modulus_gpa": 42.546, "electronic_dielectric_constant": 3.387, "hse06_gap_between_levels_at_gamma_ev": 3.107, "failures": [], "structure_from_the_learned_potential": {"cubic_cell_side_angstrom": 11.034, "positions_angstrom": {"In": [[4.951, 6.952, 2.38], [3.524, 8.86, 8.24], [7.487, 8.291, 10.797], [1.458, 5.974, 7.824], [9.539, 6.004, 9.45], [2.147, 4.47, 2.035], [10.986, 6.557, 4.867], [8.158, 7.881, 3.086], [0.147, 3.307, 4.252], [3.008, 8.99, 5.062], [7.848, 1.767, 5.549], [1.861, 2.673, 7.271], [3.212, 5.64, 5.02], [10.831, 0.983, 9.232], [5.152, 4.004, 10.865], [10.907, 1.858, 1.589], [4.94, 3.698, 7.089], [0.19, 8.88, 7.495], [2.769, 1.001, 3.597], [3.427, 6.653, 10.559], [0.129, 0.628, 5.444], [5.386, 3.574, 3.522], [10.459, 9.45, 0.06], [7.567, 0.352, 10.21]], "Mg": [[6.005, 10.347, 7.739], [5.949, 7.831, 5.744], [0.129, 9.203, 3.37], [7.226, 5.07, 5.773], [7.919, 0.369, 2.154], [7.664, 2.937, 8.644], [10.312, 5.962, 1.429]], "O": [[10.339, 8.821, 5.466], [1.649, 2.528, 2.651], [9.356, 5.373, 5.734], [0.58, 3.717, 0.707], [9.698, 2.775, 5.971], [6.453, 6.425, 7.028], [4.964, 2.845, 1.633], [3.846, 2.122, 7.94], [9.739, 4.547, 2.995], [0.14, 0.445, 0.183], [2.864, 4.484, 10.759], [8.517, 10.114, 0.644], [2.045, 9.486, 6.876], [2.21, 7.532, 9.153], [10.571, 6.975, 7.846], [4.48, 7.426, 4.415], [5.164, 4.721, 5.278], [4.859, 9.04, 6.711], [4.579, 1.927, 4.518], [0.826, 8.996, 1.494], [7.348, 4.344, 1.838], [5.48, 4.787, 8.86], [0.667, 0.92, 7.397], [7.417, 6.567, 9.526], [9.542, 7.476, 0.061], [6.178, 1.287, 8.782], [6.163, 0.47, 6.15], [3.332, 7.899, 1.301], [1.28, 2.686, 9.363], [8.875, 1.513, 9.155], [1.411, 10.507, 4.22], [6.978, 3.274, 6.822], [0.625, 5.26, 9.628], [1.803, 7.913, 3.539], [6.667, 8.015, 1.719], [0.434, 4.305, 6.868], [3.701, 0.5, 1.804], [9.065, 11.027, 5.868], [4.92, 7.356, 9.123], [9.161, 9.88, 3.414], [8.801, 2.177, 1.195], [10.134, 7.288, 3.075], [9.091, 4.321, 8.196], [7.471, 3.505, 4.226], [1.766, 6.933, 5.96], [4.32, 10.48, 4.324], [3.002, 4.598, 7.011], [7.107, 3.315, 10.51], [7.454, 5.994, 3.831], [3.898, 5.083, 2.982], [6.278, 0.612, 0.878], [7.626, 8.691, 5.095], [9.26, 4.745, 0.165], [10.516, 9.885, 9.085], [5.07, 5.914, 0.552], [10.276, 1.51, 3.606], [1.28, 5.033, 4.037], [6.823, 0.732, 3.762], [4.225, 10.669, 8.96], [1.271, 6.34, 1.382], [4.319, 1.839, 10.54], [7.025, 9.606, 9.271], [1.681, 2.147, 5.243]], "Si": [[4.819, 1.297, 1.041], [8.151, 4.62, 3.241], [6.086, 6.329, 8.607], [8.216, 3.602, 0.618], [5.473, 0.518, 4.68], [8.941, 9.641, 5.04], [1.821, 7.792, 1.917], [1.31, 3.979, 10.319], [9.855, 4.21, 6.783], [4.578, 1.183, 9.052]]}}, "structure_relaxed_by_dft": {"cubic_cell_side_angstrom": 11.007, "positions_angstrom": {"In": [[4.954, 6.933, 2.385], [3.498, 8.843, 8.227], [7.452, 8.27, 10.768], [1.46, 5.968, 7.813], [9.511, 5.998, 9.428], [2.149, 4.455, 2.04], [10.97, 6.556, 4.852], [8.153, 7.87, 3.049], [0.15, 3.307, 4.252], [2.994, 8.971, 5.065], [7.841, 1.76, 5.522], [1.858, 2.669, 7.254], [3.216, 5.635, 5.012], [10.817, 0.978, 9.222], [5.125, 3.991, 10.838], [10.875, 1.852, 1.595], [4.934, 3.665, 7.052], [0.173, 8.863, 7.479], [2.762, 0.996, 3.593], [3.421, 6.644, 10.546], [0.132, 0.619, 5.436], [5.379, 3.565, 3.51], [10.427, 9.42, 0.068], [7.555, 0.363, 10.185]], "Mg": [[5.993, 10.315, 7.72], [5.929, 7.819, 5.723], [0.127, 9.188, 3.357], [7.211, 5.063, 5.754], [7.89, 0.36, 2.145], [7.643, 2.936, 8.617], [10.301, 5.94, 1.414]], "O": [[10.314, 8.793, 5.441], [1.649, 2.521, 2.648], [9.336, 5.354, 5.699], [0.571, 3.711, 0.716], [9.681, 2.763, 5.964], [6.438, 6.415, 7.002], [4.941, 2.825, 1.635], [3.83, 2.093, 7.894], [9.726, 4.535, 2.967], [0.149, 0.436, 0.197], [2.86, 4.476, 10.737], [8.487, 10.078, 0.651], [2.028, 9.485, 6.871], [2.183, 7.522, 9.153], [10.531, 6.954, 7.812], [4.47, 7.409, 4.409], [5.167, 4.714, 5.257], [4.83, 9.019, 6.693], [4.569, 1.928, 4.524], [0.831, 8.979, 1.488], [7.326, 4.327, 1.829], [5.464, 4.765, 8.826], [0.662, 0.917, 7.383], [7.398, 6.553, 9.496], [9.514, 7.448, 0.077], [6.161, 1.289, 8.754], [6.163, 0.46, 6.137], [3.342, 7.893, 1.305], [1.283, 2.673, 9.346], [8.866, 1.53, 9.139], [1.405, 10.475, 4.208], [6.973, 3.263, 6.796], [0.619, 5.25, 9.608], [1.799, 7.887, 3.542], [6.638, 8.014, 1.714], [0.439, 4.301, 6.854], [3.659, 0.482, 1.788], [9.042, 10.997, 5.865], [4.896, 7.336, 9.093], [9.134, 9.866, 3.398], [8.769, 2.154, 1.194], [10.123, 7.272, 3.054], [9.057, 4.321, 8.174], [7.468, 3.497, 4.215], [1.781, 6.935, 5.958], [4.31, 10.447, 4.304], [3.006, 4.595, 7.001], [7.073, 3.287, 10.483], [7.436, 5.991, 3.805], [3.894, 5.074, 2.974], [6.247, 0.594, 0.868], [7.598, 8.665, 5.072], [9.237, 4.719, 0.151], [10.469, 9.862, 9.069], [5.076, 5.905, 0.551], [10.239, 1.507, 3.611], [1.286, 5.031, 4.036], [6.806, 0.745, 3.746], [4.213, 10.629, 8.965], [1.287, 6.326, 1.376], [4.29, 1.837, 10.508], [7.032, 9.582, 9.229], [1.686, 2.144, 5.231]], "Si": [[4.787, 1.279, 1.032], [8.138, 4.611, 3.227], [6.066, 6.308, 8.579], [8.191, 3.579, 0.609], [5.461, 0.515, 4.673], [8.912, 9.616, 5.027], [1.83, 7.779, 1.917], [1.305, 3.969, 10.302], [9.83, 4.203, 6.767], [4.561, 1.175, 9.026]]}}, "run_times": ["melt and quench on the learned potential PET-MAD-S 1.6 (with VASP's single points, to correct its pressure), 6 runs (99 to 104 atoms): 2,769 to 5,750 s each on 16 vCPUs (AMD EPYC).", "r²SCAN+rVV10 relaxation in VASP, 6 runs (99 to 104 atoms): 506 to 1,991 s each on 16 vCPUs (AMD EPYC).", "r²SCAN response to a field in VASP, 4 runs (99 to 104 atoms): 1,506 to 2,562 s each on 16 vCPUs (AMD EPYC).", "r²SCAN+rVV10 force constants in VASP, 4 runs (99 to 104 atoms): 665 to 1,199 s each on 16 vCPUs (AMD EPYC, Intel Xeon).", "r²SCAN+rVV10 elastic constants in VASP, 6 runs (99 to 104 atoms): 985 to 1,586 s each on 16 vCPUs (AMD EPYC, Intel Xeon).", "HSE06 levels in VASP, 4 runs (99 to 104 atoms): 178 to 314 s each on 16 vCPUs (AMD EPYC, Intel Xeon).", "r²SCAN optical spectrum in VASP, 4 runs (99 to 104 atoms): 903 to 1,622 s each on 16 vCPUs (AMD EPYC)."]}